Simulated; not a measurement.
{"formula": "C10H12Cl2CuN4O2", "space_group": "P-1", "property": "band gap", "method": {"name": "HSE06, without phonons or spin–orbit coupling", "program": "dft", "known_error": "In our tests on nine magnetic oxides of copper, HSE06's gap was always wider than the measured one, by 1.4 eV on average."}, "notes": ["Whether the gap is direct is judged in the zone of the magnetic cell, which is twice as large as the crystal's primitive cell and folds its bands.", "Excitations within a partly filled d shell can absorb light far below this gap.", "The remaining notes are on the crystal's structure and ground state.", "r²SCAN binds monovalent Cu in halides too weakly against divalent Cu and the metal, by 0.3 to 0.5 eV for each Cu atom in our tests against measurement. So it makes the real CuCl, CuBr and CuI unstable, and halides with less Cu too stable.", "r²SCAN+rVV10 can choose the wrong magnetic order, or give one to a crystal that really has none."], "values": {"band_gap_eV": 3.32, "gap_type": "indirect", "least_direct_gap_eV": 3.35, "sizes_of_the_largest_moments_within_atomic_spheres_μB": {"Cu": 0.68}}, "structure": {"cell": {"a": 3.72, "b": 7.256, "c": 11.428, "alpha": 89.6, "beta": 88.26, "gamma": 82.18}, "sites": [["Cu", "1a", 0, 0, 0], ["C", "2i", 0.0173, 0.4428, 0.7569], ["C", "2i", 0.0454, 0.3368, 0.858], ["C", "2i", 0.1332, 0.9065, 0.2427], ["C", "2i", 0.1689, 0.7931, 0.3428], ["C", "2i", 0.3068, 0.7582, 0.5427], ["O", "2i", 0.2868, 0.869, 0.4378], ["N", "2i", 0.0296, 0.8392, 0.1436], ["N", "2i", 0.0907, 0.6205, 0.3441], ["H", "2i", 0.0849, 0.5835, 0.7587], ["H", "2i", 0.0462, 0.7114, 0.5631], ["H", "2i", 0.1339, 0.3881, 0.9393], ["H", "2i", 0.1934, 0.0482, 0.2427], ["H", "2i", 0.3796, 0.8496, 0.6104], ["H", "2i", 0.4864, 0.3627, 0.4677], ["Cl", "2i", 0.4278, 0.7899, 0.9083]], "relaxed_in": "r²SCAN+rVV10", "starting_structure": "a measured one from the Crystallography Open Database"}, "ground_state": {"method": "r²SCAN+rVV10", "program": "dft", "energy_above_hull_meV_per_atom": 283, "band_gap_eV": 1.48, "magnetic_order": "antiferromagnetic"}, "notes_on_the_results": {"notes": ["The remaining notes are on the crystal's structure and ground state.", "Its volume ends 5% smaller than in the measured structure from which it began. The calculation leaves out thermal and zero-point expansion."]}, "run_times": {"this_property": ["HSE06 single point with band energies (62 atoms, 12 k-points, bands at 6 k-points, spin-polarised): 45 s on 32 vCPUs (AMD EPYC)."]}}